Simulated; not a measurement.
{"formula": "VMoPt2", "space_group": "Cmmm", "property": "relaxed structure and formation energy", "method": {"name": "r²SCAN", "program": "dft", "known_error": "On magnetic metals in our tests, it missed measured formation enthalpies by 0.08 eV per atom and volumes by 2% on average. Its competing phases and elements may have used any of our builds. Put on one zero, their energies agreed within 0.13 meV per atom in nine of ten, but about one magnetic run in fifty ended in another state."}, "notes": ["A learned potential took the relaxation's first steps, and DFT finished it. No distortion of lower symmetry was looked for, except any that an order of spins or orbitals brings, so the crystal may be unstable against one.", "The values with spin–orbit coupling rest on a further run, with no atom moved and the spins started along c. All the others leave it out.", "The hull is built from a list of measured and predicted phases of these elements, in the same method. Most of those were relaxed by a learned potential and then loosely by DFT, which in a few left the potential's cell as it was.", "In our tests the cohesive energies of 22 transition metals missed by 0.4 eV per atom on average, and a compound carries its elements' errors in proportion.", "The states at the Fermi level are averaged over about 0.1 eV.", "The formation energy is relative to bcc V, bcc Mo and fcc Pt.", "Our list of phases has no other structure of this formula, so none was compared.", "r²SCAN can give a metal moments that are too large, or that the real one lacks, and can choose the wrong order."], "values": {"formation_energy_eV_per_atom": -0.467, "energy_above_hull_meV_per_atom": 46, "cohesive_energy_eV_per_atom": 5.88, "band_gap_eV": 0.0, "states_at_fermi_level_per_eV_per_atom": 0.77, "unenhanced_sommerfeld_coefficient_mJ_per_K2_per_mol_of_atoms": 1.83, "density_g_per_cm3": 15.12, "volume_Å3_per_atom": 14.75, "magnetic_order": "antiferromagnetic", "kind_of_order_is_decided_in_this_method": true, "net_moment_μB_per_formula_unit": 0.0, "formation_energy_with_spin_orbit_eV_per_atom": -0.463, "band_gap_with_spin_orbit_eV": 0.0, "states_at_fermi_level_with_spin_orbit_per_eV_per_atom": 0.79, "dimensions_of_bonding": 3, "is_polar": false, "nearest_neighbours_Å": {"Pt–Pt": 2.7, "V–Mo": 2.7}, "neighbours": {"V": "2 Mo at 2.70 Å, 2 V at 2.71 Å and 8 Pt at 2.78 Å [cuboctahedron]", "Mo": "2 V at 2.70 Å, 2 Mo at 2.71 Å and 8 Pt at 2.78 Å [cuboctahedron]", "Pt": "4 Pt (2 at 2.70 and 2 at 2.71 Å), 4 V at 2.78 Å and 4 Mo at 2.78 Å [cuboctahedron]"}, "lowest_mixture_of_other_formulas": [{"formula": "MoPt", "space_group": "Pmma", "share_of_atoms": 0.5, "formation_energy_eV_per_atom": -0.348, "structure_is_from": "the Materials Project"}, {"formula": "VPt", "space_group": "Pmma", "share_of_atoms": 0.5, "formation_energy_eV_per_atom": -0.678, "structure_is_from": "the Materials Project"}], "energy_above_that_mixture_meV_per_atom": 46}, "structure": {"cell": {"a": 5.407, "b": 8.049, "c": 2.711}, "sites": [["V", "2a", 0, 0, 0], ["Mo", "2b", 0.5, 0, 0], ["Pt", "4f", 0.25, 0.25, 0.5]], "relaxed_in": "r²SCAN", "before_relaxation": {"source": "a calculated one from the Alexandria database", "space_group": "Cmmm", "cell": {"a": 5.419, "b": 8.089, "c": 2.721}, "sites": [["V", "2a", 0, 0, 0], ["Mo", "2b", 0.5, 0, 0], ["Pt", "4f", 0.25, 0.25, 0.5]]}}, "run_times": {"relaxation_and_ground_state": ["The learned potential PET-OMat, first guess at the structure, which DFT may not use (4 atoms): 8 s on 4 vCPUs (AMD EPYC).", "r²SCAN single point, 2 runs (4 atoms, spin-polarised): 10 s (144 k-points) and 41 s (768 k-points, light settings) on 4 vCPUs (Intel Xeon).", "r²SCAN relaxation, 4 runs (spin-polarised): from 9 s (8 atoms, 300 k-points, 5 steps) to 31 s (8 atoms, 9×9×9 k-mesh, 4 steps) on 16 vCPUs, summing to 65 s.", "r²SCAN single point, 5 runs (light settings): from 7 s (4 atoms, 768 k-points) to 27 s (8 atoms, 384 k-points, spin-polarised) on 4 vCPUs (Intel Xeon), summing to 84 s.", "r²SCAN single point, 6 runs (spin-polarised): from 6 s (8 atoms, 384 k-points, light settings) to 22 s (16 atoms, 192 k-points, light settings) on 16 vCPUs, summing to 82 s.", "r²SCAN single point with band energies (8 atoms, 9×9×9 k-mesh, bands at 280 k-points, spin-polarised): 14 s on 16 vCPUs (AMD EPYC).", "r²SCAN single point with density of states (8 atoms, 6×6×6 k-mesh, 12×12×12 k-mesh for the density of states, spin-polarised): 14 s on 16 vCPUs (Intel Xeon).", "r²SCAN+SOC single point with density of states (8 atoms, 6×6×6 k-mesh, 12×12×12 k-mesh for the density of states): 30 s on 16 vCPUs (AMD EPYC).", "Together these used 64 vCPU-minutes."]}}